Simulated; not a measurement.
{"formula": "C8H4N4O2Pb", "space_group": "C222_1", "property": "surface energy and band edges", "of": {"face": "(1 1 0)", "termination": "2 N (out of C2N3), with H (out of NH) at 0.75 Å, N (out of NH) at 1.15 Å, C at 1.33 Å, C at 1.46 Å, H at 1.65 Å, C2N (out of C2N3) at 1.97 Å and C at 2.84 Å beneath it as cut"}, "method": {"name": "r²SCAN+rVV10 on a slab", "program": "dft"}, "notes": ["The cut isn't flat, but goes round some atoms.", "The cut breaks 3.0 Pb–N (2.55 Å) bonds per nm², for the two new faces together.", "The slab is bare and stoichiometric. A learned potential (PET-OMat) chose its cut and starting positions, from which r²SCAN+rVV10 relaxed it.", "The values leave out spin–orbit coupling.", "The remaining notes are on the crystal's structure and ground state.", "The gap in r²SCAN+rVV10 is typically 20 to 30% too narrow, by our tests."], "caution": "Some of these results are doubtful; see the notes after them.", "values": {"surface_energy_J_per_m2": null, "ionisation_energy_eV": null, "electron_affinity_eV": null}, "structure": {"cell": {"a": 7.006, "b": 17.06, "c": 7.329}, "sites": [["Pb", "4b", 0, 0.0617, 0.25], ["C", "4b", 0, 0.56, 0.25], ["C", "4b", 0, 0.6455, 0.25], ["C", "4b", 0, 0.8087, 0.25], ["C", "4b", 0, 0.8954, 0.25], ["C", "8c", 0.1072, 0.3134, 0.6201], ["C", "8c", 0.1064, 0.2322, 0.62], ["O", "8c", 0.0164, 0.0672, 0.6018], ["N", "8c", 0.092, 0.4407, 0.2617], ["N", "8c", 0.1544, 0.485, 0.7287], ["H", "8c", 0.1837, 0.3456, 0.5154], ["H", "8c", 0.1905, 0.1999, 0.5209]], "relaxed_in": "r²SCAN+rVV10", "starting_structure": "a measured one from the Crystallography Open Database", "slab": {"atoms": 76, "thickness_A": 13.0, "surface_cell": {"a": 7.33, "b": 9.22, "gamma": 90.0}}}, "ground_state": {"method": "r²SCAN+rVV10", "program": "dft", "energy_above_hull_meV_per_atom": 242, "magnetic_order": "none"}, "notes_on_the_results": {"notes": ["More than 3.5 Å below the face, neighbouring atoms move 0.8 Å against each other as the slab relaxes, so it may no longer be a piece of this crystal. So its figures are unreliable, and none is given as a value.", "The remaining notes are on the crystal's structure and ground state.", "Its volume ends 5% smaller than in the measured structure from which it began."], "on_the_method": {"known_error": "None applies, since it gives no value."}}, "run_times": {"this_property": ["The learned potential PET-OMat, first guess at the structure, which DFT may not use (38 atoms): 14 s on 4 vCPUs (Intel Xeon).", "The learned potential PET-OMat, screening and relaxations of candidate slabs, 4 runs: from 5.6 min (at most 128 atoms, 1 face) to 11 min (at most 128 atoms, 9 faces) on 16 vCPUs (AMD EPYC), summing to 33 min.", "r²SCAN+rVV10 relaxation in a fixed cell, 5 runs (cell with vacuum): from 50 s (76 atoms, 9 k-points, 11 steps) to 3.4 min (76 atoms, 6 k-points, 15 steps) on 16 vCPUs, summing to 11 min.", "r²SCAN+rVV10 single point, 10 runs: from 6 s (38 atoms, 36 k-points) to 60 s (190 atoms, 6 k-points, cell with vacuum) on 16 vCPUs, summing to 4.3 min.", "r²SCAN+rVV10 single point (38 atoms, 30 k-points): 28 s on 4 vCPUs (AMD EPYC).", "r²SCAN+rVV10 single point with band energies, 2 runs (cell with vacuum): 48 s (114 atoms, 9 k-points, bands at 15 k-points) and 2.9 min (190 atoms, 6 k-points, bands at 14 k-points) on 16 vCPUs.", "r²SCAN+rVV10 single point with band energies (38 atoms, 3×3×3 k-mesh, bands at 1 k-point): 20 s on 4 vCPUs (AMD EPYC).", "HSE06 single point with band energies (38 atoms, 3×3×3 k-mesh, bands at 8 k-points): 51 s on 16 vCPUs (AMD EPYC).", "HSE06 single point, 2 runs (4 k-points, cell with vacuum): 33 s (76 atoms) and 2.6 min (114 atoms) on 16 vCPUs.", "Together these used 15 vCPU-hours.", "These runs were for 3 cuts of its faces together."]}}